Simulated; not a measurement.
{"formula": "SrB2H6", "space_group": "R3m", "property": "effective masses", "method": {"name": "r²SCAN+rVV10 without spin–orbit coupling or phonons, as the bare bands' conductivity masses, averaged over each edge's carriers at 300 K", "program": "The DFT code and BoltzTraP2 26.3.1", "known_error": "In our tests against HSE06 with spin–orbit coupling, r²SCAN's mean masses were 8% off for the electrons of 12 semiconductors and 13% off for the holes of nine, which were mostly too light."}, "notes": ["A carrier's mass is the harmonic mean over directions.", "The distance to the next band is the least at one k-point, among the states within 0.1 eV of the edge.", "Coordinates of k are in the reciprocal axes of the conventional cell.", "The remaining notes are on the crystal's structure and ground state.", "The gap in r²SCAN+rVV10 is typically 20 to 30% too narrow, by our tests."], "caution": "Some of these results are doubtful; see the notes after them.", "values": {"electron_mass_mₑ": 1.8, "electron_masses_by_direction_mₑ": {"in the ab plane": 1.4, "along c": 3.6}, "electron_density_of_states_mass_mₑ": 8.2, "effective_density_of_conduction_states_at_300_K_per_cm3": 5.9e+20, "conduction_bottom_at": "near k = (0.2, 0.4, 1)", "distance_to_the_next_conduction_band_eV": 0.83, "hole_mass_mₑ": 2.1, "hole_masses_by_direction_mₑ": {"in the ab plane": 6.0, "along c": 0.92}, "hole_density_of_states_mass_mₑ": 13, "effective_density_of_valence_states_at_300_K_per_cm3": 1.2e+21, "valence_top_at": "zone-boundary point k = (0, 0.5, 1)", "distance_to_the_next_valence_band_eV": 0.78}, "structure": {"cell": {"a": 4.542, "c": 15.353}, "sites": [["Sr", "3a", 0, 0, 0], ["B", "3a", 0, 0, 0.2723], ["B", "3a", 0, 0, 0.3905], ["H", "9b", 0.1439, 0.8561, 0.241], ["H", "9b", 0.1437, 0.8563, 0.4222]], "relaxed_in": "r²SCAN+rVV10", "starting_structure": "a calculated one from the Open Quantum Materials Database"}, "ground_state": {"method": "r²SCAN+rVV10", "program": "dft", "energy_above_hull_meV_per_atom": 27, "magnetic_order": "none"}, "notes_on_the_results": {"notes": ["HSE06 puts the conduction bottom at zone-boundary point k = (0, 0.5, 1), so the electrons' masses may differ from these."]}, "run_times": {"this_property": ["r²SCAN+rVV10 single point with band energies, 2 runs (9 atoms, 100 k-points): 5 s (bands at 2 k-points) and 7 s (bands at 72 k-points) on 4 vCPUs (Intel Xeon).", "r²SCAN+rVV10 single point with band energies, 4 runs (9 atoms, 100 k-points): from 5 s (bands at 257 k-points) to 11 s (bands at 320 k-points) on 16 vCPUs (Intel Xeon), summing to 35 s.", "BoltzTraP2, band interpolation and Boltzmann transport (9 atoms, 2 bands, 576 irreducible k-points): 6 s on 4 vCPUs (AMD EPYC).", "Together these used 11 vCPU-minutes."]}}